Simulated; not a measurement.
{"formula": "Cr2SeS3", "space_group": "P3m1", "property": "lattice thermal conductivity", "of": {"temperature_K": 300}, "method": {"name": "the phonons' Boltzmann equation with three-phonon, four-phonon and isotope scattering but none by spins, and wave-like tunnelling between branches, on forces from r²SCAN+rVV10", "program": "The DFT code, phono3py 4.13 and FourPhonon 1.3, with our own scripts for the force constants", "known_error": "In our test of r²SCAN+rVV10 near 300 K on 14 crystals of layers or chains, and none of molecules, it was typically a factor of 1.4 from the measured value, and mostly too high. None of those was a metal or a magnet, or held hydrogen."}, "notes": ["Se and S are ordered here on sites with like surroundings, over which a real sample may mix them at random. The conductivity is the ordered model's. Scattering by disorder is left out, so the disordered alloy's may be several times lower, above all where it mixes unlike masses.", "The conductivity is a mean over directions, for the perfect lattice as it is at 0 K, whether or not that survives to this temperature.", "Across weak bonds the value is the least sure: in three layered crystals, other random supercells moved it by 11 to 24%, and the ratio of the best direction to the worst by up to 37%.", "The strongest bonds set the cubic forces' share, which says little of a loosely held atom.", "The carriers' medians are weighted by the heat that each mode carries, and that of the free path needn't be the product of the other two. These medians follow whichever modes still carry the heat, so more scattering can raise them.", "The carriers' speed along a direction is only its part that way, and the figures that name no direction are of the mean.", "Branches are counted from the lowest at each wavevector.", "The phonons' mesh has 2,205 wavevectors, and a listed mode's share of the heat is that of all its equivalent wavevectors together. The modes nearest Γ also stand for the longer waves that the mesh misses, so their shares, and those of the lowest frequencies, depend on the mesh.", "The grains' walls are taken to scatter every phonon. The values by axis within one grain include tunnelling.", "An element's sites are numbered in the order in which the structure lists them.", "The heat capacity and the diffusivity too are the vibrations' alone.", "Wavevectors q are in the reciprocal axes of the conventional cell.", "The remaining notes are on the crystal's structure and ground state.", "Without a U, the gap in r²SCAN+rVV10 of a compound with moments on an open d shell can be several times too narrow.", "r²SCAN+rVV10 can choose the wrong magnetic order, or give one to a crystal that really has none."], "caution": "Some of these results are doubtful; see the notes after them.", "structure": {"cell": {"a": 3.165, "c": 12.323}, "sites": [["Cr", "1a", 0, 0, 0], ["Cr", "1a", 0, 0, 0.4839], ["Se", "1b", "1/3", "2/3", 0.6163], ["S", "1b", "1/3", "2/3", 0.3693], ["S", "1c", "2/3", "1/3", 0.117], ["S", "1c", "2/3", "1/3", 0.883]], "relaxed_in": "r²SCAN+rVV10", "starting_structure": "a calculated one from the Open Quantum Materials Database"}, "values": {"conductivity_W_per_m_K": 36, "conductivity_by_axis_W_per_m_K": {"a": 54, "b": 54, "c": 1.1}, "isotopically_pure_conductivity_W_per_m_K": 38, "conductivity_in_100_nm_grains_W_per_m_K": 18, "conductivity_by_axis_within_one_100_nm_grain_W_per_m_K": {"a": 27, "b": 27, "c": 0.48}, "frequency_below_which_heat_is_carried_in_100_nm_grains_cm-1": {"50%": 107, "90%": 187}, "percent_of_heat_by_the_lowest_three_branches_in_100_nm_grains": 45, "lattice_thermal_diffusivity_mm2_per_s": 18, "isochoric_heat_capacity_MJ_per_m3_K": 2.03, "heat_carriers": {"median_free_path_nm": 94, "median_speed_km_per_s": 3.3, "median_lifetime_ps": 20, "percent_of_heat_capacity_that_carries_half_the_heat": 4.2}, "heat_carriers_along_the_best_direction": {"median_speed_km_per_s": 2.9, "median_lifetime_ps": 20, "percent_of_heat_capacity_that_carries_half_the_heat": 2.7}, "heat_carriers_along_the_worst_direction": {"median_speed_km_per_s": 1.7, "median_lifetime_ps": 60, "percent_of_heat_capacity_that_carries_half_the_heat": 0.07}, "frequency_below_which_heat_is_carried_cm-1": {"50%": 90, "90%": 168}, "percent_of_heat_by_frequency_cm-1": {"0 to 40": 16, "40 to 60": 12, "60 to 80": 15, "80 to 100": 14, "100 to 120": 12, "120 to 140": 10, "140 to 160": 8, "160 to 180": 5, "180 to 200": 3, "over 200": 5}, "percent_of_heat_by_branch": {"1": 16, "2": 14, "3": 16, "4": 17, "5": 16, "6": 17, "7 to 18": 4}, "modes_that_carry_the_most_heat": [{"branch": 3, "at": "q = (1/21, 0, 0)", "equivalent_wavevectors": 6, "frequency_cm-1": 33, "speed_km_per_s": 5.5, "lifetime_ps": 150, "percent_of_heat": 3.0}, {"branch": 2, "at": "q = (1/21, 0, 0)", "equivalent_wavevectors": 6, "frequency_cm-1": 20, "speed_km_per_s": 3.4, "lifetime_ps": 250, "percent_of_heat": 1.9}, {"branch": 4, "at": "q = (0, 1/21, 1/5)", "equivalent_wavevectors": 6, "frequency_cm-1": 34, "speed_km_per_s": 5.2, "lifetime_ps": 100, "percent_of_heat": 1.6}, {"branch": 4, "at": "q = (1/21, 0, 1/5)", "equivalent_wavevectors": 6, "frequency_cm-1": 34, "speed_km_per_s": 5.2, "lifetime_ps": 95, "percent_of_heat": 1.4}, {"branch": 5, "at": "q = (1/21, 1/21, 1/5)", "equivalent_wavevectors": 12, "frequency_cm-1": 56, "speed_km_per_s": 4.9, "lifetime_ps": 37, "percent_of_heat": 0.8}, {"branch": 6, "at": "q = (1/21, 1/21, 2/5)", "equivalent_wavevectors": 12, "frequency_cm-1": 66, "speed_km_per_s": 5.6, "lifetime_ps": 31, "percent_of_heat": 0.8}, {"branch": 6, "at": "q = (1/21, 1/21, 1/5)", "equivalent_wavevectors": 12, "frequency_cm-1": 66, "speed_km_per_s": 5.5, "lifetime_ps": 28, "percent_of_heat": 0.7}, {"branch": 5, "at": "q = (1/21, 1/21, 2/5)", "equivalent_wavevectors": 12, "frequency_cm-1": 57, "speed_km_per_s": 4.7, "lifetime_ps": 38, "percent_of_heat": 0.7}], "heat_capacity_weighted_anharmonic_linewidth_percent_of_frequency": 0.4, "cubic_forces_at_classical_thermal_displacements_percent_of_harmonic": 14, "four_phonon_percent_of_heat_carrying_phonons_scattering": 3, "tunnelling_percent_of_conductivity": 0}, "ground_state": {"method": "r²SCAN+rVV10", "program": "dft", "energy_above_hull_meV_per_atom": 227, "magnetic_order": "antiferromagnetic"}, "notes_on_the_results": {"notes": ["The force constants were fitted to the forces in 42 randomly displaced supercells, without the long-range forces of Born charges, which couldn't be calculated.", "The forces are those of the antiferromagnetic state that was calculated, at 0 K. Its spins then have less symmetry than the crystal, so the fit averages the force constants over their domains, and misses the harmonic forces by 6.0%. Heat that the spins carry is left out, and so is their scattering of phonons. That scattering would lower the lattice's part, above all where the spins are disordered. In our test at 300 K, MnF₂, MnO and MnTe, and NiO and Fe₂O₃ with a U, came out at 0.7 to 1.4 times their measured conductivities, but Cr₂O₃ at 3.4 times.", "The conductivity would be 5% higher without four-phonon scattering, and 21% lower in the relaxation-time approximation.", "Our own correction for the longest sound waves, which phono3py's mesh samples poorly, gives 4% of the conductivity.", "By the fitted force constants, the lowest optical mode at Γ is 26 cm⁻¹, moving the atoms mostly perpendicular to c, with 40% of its kinetic energy on S (16% on S3 and 16% on S2), 40% on Cr (26% on Cr1 and 13% on Cr2) and 21% on Se; and the lowest mode of the waves that double the cell, at A, is 16 cm⁻¹, moving the atoms mostly perpendicular to c, with 36% of its kinetic energy on Se, 35% on Cr (23% on Cr2 and 12% on Cr1) and 29% on S (15% on S1). Under 40 cm⁻¹ the fit can be off by tens of cm⁻¹, and can hide a weak instability. A mode can be low because its atoms are heavy, so these shares needn't show which atom is held most loosely.", "A separate calculation of its harmonic spectrum, by frozen waves, found no imaginary mode at its own wavevectors.", "The remaining notes are on the crystal's structure and ground state.", "A non-collinear magnetic order, of which none was calculated, is likely to be lower.", "In its magnetic order, a distortion strains the crystal by up to 0.5%, which is averaged out in the structure that is given."]}, "run_times": {"this_property": ["Drawing of randomly displaced supercells: 2 s on 4 vCPUs (AMD EPYC).", "r²SCAN+rVV10 single point, 50 runs (spin-polarised): from 59 s (72 atoms, 12 k-points) to 6.7 min (120 atoms, 36 k-points) on 16 vCPUs, summing to 2.1 h.", "PBEsol+U single point, 14 runs (24 atoms, spin-polarised): from 14 s (12 k-points, light settings) to 71 s (24 k-points) on 4 vCPUs, summing to 8.7 min.", "PBEsol+U single point (24 atoms, 96 k-points, spin-polarised): 24 s on 16 vCPUs (AMD EPYC).", "PBEsol+U search for the lowest filling of the orbitals, 2 runs (24 atoms, 8 k-points, spin-polarised, light settings): 22 to 40 s each on 4 vCPUs (AMD EPYC).", "PBEsol+U relaxation, 2 runs (24 atoms, spin-polarised): 32 s (80 k-points, 3 steps) and 59 s (48 k-points, 9 steps) on 16 vCPUs (AMD EPYC).", "PBEsol+U single point with band energies, 3 runs (24 atoms, 80 k-points, spin-polarised): from 22 s (bands at 40 k-points) to 79 s (bands at 115 k-points) on 16 vCPUs (AMD EPYC), summing to 2.5 min.", "phono3py and FourPhonon, phonon Boltzmann transport with three-phonon scattering and randomly sampled four-phonon processes, after a fit of force constants to given forces (6 atoms, 2,205 three-phonon q-points): 5.4 min on 16 vCPUs (AMD EPYC).", "Together these used 38 vCPU-hours."]}}